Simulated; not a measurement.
{"formula": "C11H12N4", "space_group": "P-1", "property": "electric field gradients and quadrupole couplings", "method": {"name": "r²SCAN+rVV10", "program": "dft", "known_error": "In our tests on 74 crystals, 83 quadrupole couplings of various elements lay typically 10% from the measured ones, and within 25% four times in five, though small ones can be far off."}, "notes": ["The gradients are for atoms at rest. Vzz is the tensor's principal value of largest size. A coupling is the size of eQVzz/h, for the isotope's tabulated quadrupole moment Q (Stone, IAEA, INDC(NDS)-0833, 2021). A site's number counts its element's sites in the structure's order.", "Our tests had no ²H, and no ¹⁴N in a molecule. Where water or a CH₃, NH₃ or NH₄ group turns, a measured coupling is an average, and can be far smaller.", "The remaining notes are on the crystal's structure and ground state.", "In a crystal of molecules, the gap in r²SCAN+rVV10 was typically 35 to 45% narrower than by G₀W₀ in our tests."], "caution": "Some of these results are doubtful; see the notes after them.", "structure": {"cell": {"a": 6.943, "b": 7.533, "c": 9.594, "alpha": 80.71, "beta": 85.61, "gamma": 85.59}, "sites": [["C", "2i", 0.1145, 0.242, 0.1387], ["C", "2i", 0.1506, 0.2934, -0.0071], ["C", "2i", 0.1525, 0.065, 0.2009], ["C", "2i", 0.2004, 0.5301, 0.5941], ["C", "2i", 0.2243, 0.1677, 0.9095], ["C", "2i", 0.2285, 0.937, 0.1177], ["C", "2i", 0.2648, 0.9886, 0.9708], ["C", "2i", 0.2768, 0.7507, 0.1771], ["C", "2i", 0.286, 0.4381, 0.4748], ["C", "2i", 0.3494, 0.2428, 0.5085], ["C", "2i", 0.3475, 0.8554, 0.8886], ["H", "2i", 0.0598, 0.3415, 0.2042], ["H", "2i", 0.0809, 0.4544, 0.6488], ["H", "2i", 0.1247, 0.4327, 0.9449], ["H", "2i", 0.1262, 0.0232, 0.3137], ["H", "2i", 0.1483, 0.6682, 0.5563], ["H", "2i", 0.2288, 0.166, 0.5605], ["H", "2i", 0.2532, 0.2067, 0.7966], ["H", "2i", 0.3095, 0.5307, 0.6707], ["H", "2i", 0.3783, 0.8904, 0.7753], ["H", "2i", 0.4003, 0.1899, 0.412], ["H", "2i", 0.4051, 0.5142, 0.1216], ["H", "2i", 0.4666, 0.2229, 0.5811], ["N", "2i", 0.2479, 0.6922, 0.3127], ["N", "2i", 0.3089, 0.5113, 0.3441], ["N", "2i", 0.3557, 0.6422, 0.0827], ["N", "2i", 0.3936, 0.6902, 0.9426]], "relaxed_in": "r²SCAN+rVV10", "starting_structure": "a measured one from the Crystallography Open Database"}, "values": {"sites": {"C1": {"Vzz_1e21_V_per_m2": 3.3, "asymmetry": 0.04}, "C2": {"Vzz_1e21_V_per_m2": 3.11, "asymmetry": 0.1}, "C3": {"Vzz_1e21_V_per_m2": 2.95, "asymmetry": 0.15}, "C4": {"Vzz_1e21_V_per_m2": 0.7, "asymmetry": 0.8}, "C5": {"Vzz_1e21_V_per_m2": 2.96, "asymmetry": 0.2}, "C6": {"Vzz_1e21_V_per_m2": 2.49, "asymmetry": 0.41}, "C7": {"Vzz_1e21_V_per_m2": 2.78, "asymmetry": 0.18}, "C8": {"Vzz_1e21_V_per_m2": -2.63, "asymmetry": 0.54}, "C9": {"Vzz_1e21_V_per_m2": 3.14, "asymmetry": 0.15}, "C10": {"Vzz_1e21_V_per_m2": -0.57, "asymmetry": 0.97}, "C11": {"Vzz_1e21_V_per_m2": 1.96, "asymmetry": 0.52}, "H1": {"Vzz_1e21_V_per_m2": 2.88, "asymmetry": 0.07, "isotope": "2H", "quadrupole_coupling_size_MHz": 0.199, "highest_NQR_line_MHz": 0.153}, "H2": {"Vzz_1e21_V_per_m2": 2.71, "asymmetry": 0.03, "isotope": "2H", "quadrupole_coupling_size_MHz": 0.187, "highest_NQR_line_MHz": 0.142}, "H3": {"Vzz_1e21_V_per_m2": 2.89, "asymmetry": 0.06, "isotope": "2H", "quadrupole_coupling_size_MHz": 0.2, "highest_NQR_line_MHz": 0.153}, "H4": {"Vzz_1e21_V_per_m2": 2.89, "asymmetry": 0.04, "isotope": "2H", "quadrupole_coupling_size_MHz": 0.199, "highest_NQR_line_MHz": 0.152}, "H5": {"Vzz_1e21_V_per_m2": 2.83, "asymmetry": 0.01, "isotope": "2H", "quadrupole_coupling_size_MHz": 0.195, "highest_NQR_line_MHz": 0.147}, "H6": {"Vzz_1e21_V_per_m2": 2.75, "asymmetry": 0.02, "isotope": "2H", "quadrupole_coupling_size_MHz": 0.19, "highest_NQR_line_MHz": 0.144}, "H7": {"Vzz_1e21_V_per_m2": 2.88, "asymmetry": 0.07, "isotope": "2H", "quadrupole_coupling_size_MHz": 0.199, "highest_NQR_line_MHz": 0.153}, "H8": {"Vzz_1e21_V_per_m2": 2.7, "asymmetry": 0.02, "isotope": "2H", "quadrupole_coupling_size_MHz": 0.187, "highest_NQR_line_MHz": 0.141}, "H9": {"Vzz_1e21_V_per_m2": 2.86, "asymmetry": 0.09, "isotope": "2H", "quadrupole_coupling_size_MHz": 0.197, "highest_NQR_line_MHz": 0.153}, "H10": {"Vzz_1e21_V_per_m2": 2.85, "asymmetry": 0.01, "isotope": "2H", "quadrupole_coupling_size_MHz": 0.197, "highest_NQR_line_MHz": 0.148}, "H11": {"Vzz_1e21_V_per_m2": 3.1, "asymmetry": 0.16, "isotope": "2H", "quadrupole_coupling_size_MHz": 0.214, "highest_NQR_line_MHz": 0.169}, "H12": {"Vzz_1e21_V_per_m2": 2.65, "asymmetry": 0.02, "isotope": "2H", "quadrupole_coupling_size_MHz": 0.183, "highest_NQR_line_MHz": 0.138}, "N1": {"Vzz_1e21_V_per_m2": 7.2, "asymmetry": 0.87, "Vzz_axis": "at 45° to its shortest bond (to C)", "isotope": "14N", "quadrupole_coupling_size_MHz": 3.56, "highest_NQR_line_MHz": 3.44}, "N2": {"Vzz_1e21_V_per_m2": -9.51, "asymmetry": 0.27, "Vzz_axis": "at 45° to its shortest bond (to C)", "isotope": "14N", "quadrupole_coupling_size_MHz": 4.7, "highest_NQR_line_MHz": 3.84}, "N3": {"Vzz_1e21_V_per_m2": -7.35, "asymmetry": 0.93, "Vzz_axis": "at 88° to the line to its nearest atom, an H", "isotope": "14N", "quadrupole_coupling_size_MHz": 3.63, "highest_NQR_line_MHz": 3.56}, "N4": {"Vzz_1e21_V_per_m2": -10.6, "asymmetry": 0.29, "Vzz_axis": "at 41° to its shortest bond (to C)", "isotope": "14N", "quadrupole_coupling_size_MHz": 5.26, "highest_NQR_line_MHz": 4.33}}}, "ground_state": {"method": "r²SCAN+rVV10", "program": "dft", "energy_above_hull_meV_per_atom": 234, "magnetic_order": "none"}, "notes_on_the_results": {"notes": ["By Löwdin's projections, N2's p orbital along the axis of Vzz holds 1.56 electrons, and the two across it 1.12 each on average; N3's p orbital along the axis of Vzz holds 1.55 electrons, and the two across it 1.19 each on average; N4's p orbital along the axis of Vzz holds 1.57 electrons, and the two across it 1.09 each on average. These counts move charge from anions to cations, so they compare only between sites with like neighbours, and to about 0.03 electron. In our tests such counts followed large changes of a gradient, but not always those of about 10%.", "Where the asymmetry is near 1, Vzz's sign and axis say little.", "The remaining notes are on the crystal's structure and ground state.", "Its volume ends 8% smaller than in the measured structure from which it began. The calculation leaves out thermal and zero-point expansion."]}, "run_times": {"this_property": ["r²SCAN+rVV10 single point with electric field gradients (54 atoms, 80 k-points): 24 s on 16 vCPUs (AMD EPYC).", "r²SCAN+rVV10 single point (54 atoms, 80 k-points): 35 s on 16 vCPUs (AMD EPYC).", "Together these used 16 vCPU-minutes."]}}